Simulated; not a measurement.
{"property": "hyperfine couplings of a paramagnetic defect, as ESR and ENDOR would see them", "host": "α-Al₂O₃", "formula": "Al2O3", "defect": "Hf on a site of Al next to La on a site of Al", "symbol": "Hf_Al–La_Al", "charge": 2, "spin_S": "1/2", "method": "Every coupling is calculated by DFT, and not measured, in the plane-wave PAW program VASP 6.6.1 (a patched build), with the tensors as in Szász, Hornos, Marsman and Gali (Phys. Rev. B 88, 075202). Each is under its method's name: the screened hybrid HSE06; DD-PBE0, an unscreened hybrid with a share of 1/ε∞ = 0.322 of exact exchange (with ε∞ from r²SCAN in our DFT code); the meta-GGA r²SCAN; or the GGA PBEsol. With less exact exchange a trapped carrier tends to spread further. The cell has 190 sites, on r²SCAN's lattice from our DFT code, with the Γ point alone, a cutoff of 400 eV and the PAW files Al_GW, Hf_sv, La_GW and O. The starting structure and the spin came from an earlier search over sites, shapes and spins, in r²SCAN and HSE06 in our DFT code. HSE06 relaxed it at that spin, aiming at forces under 0.05 eV/Å. Each method was then made self-consistent at that one structure and spin, from HSE06's orbitals. The contact term includes VASP's perturbative term for the core's polarisation at O, which VASP finds with a GGA's potential in every method. It leaves out the frozen core's polarisation at Al, Hf and La. No quadrupole coupling is given for La and Hf, as the field gradient there depends too much on the PAW file or on spin–orbit coupling. The calculation is scalar-relativistic, with no spin–orbit coupling, and so has no g shift and no orbital term. It has no vibrations either. Nuclear spins, moments and abundances are from EasySpin's table, after Stone (IAEA INDC(NDS)-0658 and 0650).", "lab_check": "For nuclei other than transition-metal guests' own, the method passed its check against 73 measured couplings of 45 centres: HSE06's median error in a coupling's size was 7%, with 65 within 30%. DD-PBE0's was 7%, r²SCAN's 10% and PBEsol's 19%. HSE06's median error in 16 measured quadrupole couplings' sizes was 8%, and 58 of 71 centres had the point group of their source's model. Signs weren't checked, and many of the measured values were read from abstracts or from others' tables. Another 8 measured centres have no finished calculation.", "known_error": "In tests in HSE06 on a few centres, the largest coupling of the atom with the most spin changed by up to 7% in a cell twice as large (5 centres, in SiC, AlN, Si₃N₄ and HfO₂), by up to 3% with a higher cutoff and finer grids (9 centres), and by under 1% when relaxed further (10). In the first two of those tests, weaker couplings changed by up to 11% and 6%. All of those were at the Γ point. For five more centres in smaller cells of InGaZnO₄, In₂O₃ and ZnO, three of them at a mean-value point, the higher cutoff and finer grids changed none by over 4%. In narrower gaps the spin reaches further, and the errors are larger: for Se⁺ in Si, in PBEsol, 512 sites on a mesh changed the nearest Si's coupling by about 20%, and a weaker one by over a factor of two. Each PAW file was tested on a few small radicals or free ions, against all-electron X2C in PySCF in the same functional, with the coupling's operator by our own code. Each isotope below has VASP's error in a for the worst test with s-like spin, and for the worst with pure p or d spin, whose a comes from polarisation alone, where there was such a test. Those errors are percentages of the all-electron HSE06 value, and a positive one lies on the side away from zero. With p or d spin, much of r²SCAN's and PBEsol's difference from HSE06 in a is this error in the core's treatment, so b and the atoms' spins compare the functionals more fairly. The field gradients weren't tested in that way. Quadrupole couplings of B, Zn, Ga, Ge and In may be somewhat off. Searching 61 defects again, with three times the random moves, found a lower state at 7 of their 183 stable charges (4%).", "definitions": "Couplings are for H = S·A·I, with the state's whole spin S, and include the sign of the isotope's magnetic moment. The isotropic part a is the contact term. The axial part b is half of the dipolar principal value of largest size, so an axial tensor has a + 2b along its axis and a − b across it. At g = 2, 28.0 MHz splits a line by 1 mT. Vzz is the electric field gradient's principal value of largest size, and η is |Vxx − Vyy|/|Vzz|. In the methods other than HSE06, b and Vzz are from the principal values whose axes lie nearest to HSE06's. An atom's spin is the net spin, in electrons, of all the space that is nearer to it than to any other atom, so a vacancy's is shared among its neighbours. The parts by angular momentum are those within its PAW sphere, which misses much of a diffuse orbital and can take in some of a neighbour's. Places are in Å from the defect's middle. They and the axes are in the Cartesian frame of the primitive cell below. A small v is a vacancy.", "notes": ["The quadrupole coupling of Al may be somewhat too small, through its PAW file."], "structure_in_HSE06": {"in_words": "One Hf lies on a 6-fold site of Al, with 6 O at 1.99 to 2.08 Å. One La lies 0.63 Å from a 6-fold site of Al, with 11 O at 2.13 to 3.06 Å. Those two atoms are 3.28 Å apart.", "atoms_as_element_x_y_z_spin": ["Hf -0.04 0.00 -1.64 0.00", "La 0.04 0.00 1.64 0.03", "O -1.02 1.50 -2.52 0.00", "O -0.83 -1.61 -2.52 0.00", "O 1.75 0.11 -2.53 0.00", "O -1.62 0.01 -0.30 0.01", "O 0.78 1.38 -0.31 0.00", "O 0.77 -1.39 -0.32 0.00", "O -1.17 -1.74 1.87 0.01", "O -0.98 1.84 1.86 0.01", "O 2.23 -0.21 1.91 0.37", "O 3.93 -1.40 1.73 0.52"]}, "spin_on_all_atoms_by_element": {"HSE06": {"Al": -0.02, "Hf": 0.0, "La": 0.03, "O": 0.99}, "DD-PBE0": {"Al": -0.02, "Hf": 0.0, "La": 0.03, "O": 0.99}, "r²SCAN": {"Al": -0.01, "Hf": 0.0, "La": 0.04, "O": 0.98}, "PBEsol": {"Al": 0.0, "Hf": 0.0, "La": 0.04, "O": 0.96}}, "isotopes": {"¹³⁹La": {"I": "7/2", "γ/2π_MHz/T": 6.061, "Q_barn": 0.2, "natural_abundance_percent": 99.91, "tests_on_radicals": {"with pure d spin": "none", "with s-like spin": {"all_electron_a_in_HSE06_MHz": 2920, "VASP's_error_percent": {"HSE06": -8, "r²SCAN": -11, "PBEsol": -17}}, "VASP's_error_in_b_in_HSE06_percent": -2}}, "¹⁷⁷Hf": {"I": "7/2", "γ/2π_MHz/T": 1.728, "Q_barn": 3.37, "natural_abundance_percent": 18.6, "tests_on_radicals": {"with pure d spin": "none", "with s-like spin": {"all_electron_a_in_HSE06_MHz": 511, "VASP's_error_percent": {"HSE06": 10, "r²SCAN": 10, "PBEsol": 12}}, "VASP's_error_in_b_in_HSE06_percent": -7}}, "¹⁷O": {"I": "5/2", "γ/2π_MHz/T": -5.774, "Q_barn": -0.0256, "natural_abundance_percent": 0.038, "tests_on_radicals": {"with s-like spin": {"all_electron_a_in_HSE06_MHz": -275, "VASP's_error_percent": {"HSE06": 3, "r²SCAN": 15, "PBEsol": 6}}, "with pure p spin": {"all_electron_a_in_HSE06_MHz": -58.8, "VASP's_error_percent": {"HSE06": 5, "r²SCAN": 69, "PBEsol": 19}}, "VASP's_error_in_b_in_HSE06_percent": 2}}, "²⁷Al": {"I": "5/2", "γ/2π_MHz/T": 11.103, "Q_barn": 0.1466, "natural_abundance_percent": 100.0, "tests_on_radicals": {"with s-like spin": {"all_electron_a_in_HSE06_MHz": 640, "VASP's_error_percent": {"HSE06": -1, "r²SCAN": -5, "PBEsol": 0}}, "with pure p spin": {"all_electron_a_in_HSE06_MHz": -118, "VASP's_error_percent": {"HSE06": 4, "r²SCAN": 11, "PBEsol": -4}}, "VASP's_error_in_b_in_HSE06_percent": 0}}}, "about_the_shells": "No symmetry was imposed on the runs. The approximate point group has those of the crystal's operations that keep the nearby atoms within 0.07 Å (0.2 Å in a flexible network, if its bonds match), and the main spins and their couplings within 15%, in HSE06 or on a mesh if one was run. Spins and tensors are averaged over it, since the supercell and its k-point often have less symmetry than the defect. Where they split like nuclei by more than that, the group found is too low. A shell is the nuclei of one element that lie about as far from the defect's middle and whose principal values match within about 5% of the largest, by symmetry or by chance. Its values are their mean, and its place, neighbours and axis are those of one of them. Only the defect's own atoms, those with the most spin and the most strongly coupled are given, and none that lies nearly as close to the defect's image in the next cell. The values are for one frozen structure, whose spin can be gathered on fewer atoms than ESR finds. A real centre that hops or tunnels between like distortions shows their average, and one on another of the host's sites may differ.", "approximate_point_group": "C1", "shells": [{"nucleus": "¹³⁹La", "count": 1, "role": "the defect's own", "place_Å": "0.04 0.00 1.64", "from_the_nearest_atom_with_the_most_spin_Å": 4.13, "neighbours": "11 O at 2.13 to 3.06 Å", "spin_on_each_atom": {"HSE06": 0.03, "DD-PBE0": 0.027, "r²SCAN": 0.035, "PBEsol": 0.041}, "spin_in_its_sphere_in_HSE06": {"s": 0.003, "p": 0.019, "d": 0.009, "f": 0.002}, "isotropic_a_MHz": {"HSE06": 44.9, "DD-PBE0": 57.5, "r²SCAN": 40.4, "PBEsol": -14.5}, "axial_b_MHz": {"HSE06": 48.0, "DD-PBE0": 43.1, "r²SCAN": 59.1, "PBEsol": 65.8}, "principal_values_in_HSE06_MHz": [141, -3.31, -2.7], "axis_of_b_in_HSE06": "1.00 0.04 0.08"}, {"nucleus": "¹⁷⁷Hf", "count": 1, "role": "the defect's own", "place_Å": "-0.04 0.00 -1.64", "from_the_nearest_atom_with_the_most_spin_Å": 5.39, "neighbours": "6 O at 1.99 to 2.08 Å", "spin_on_each_atom": {"HSE06": 0.0, "DD-PBE0": 0.0, "r²SCAN": 0.0, "PBEsol": 0.0}, "isotropic_a_MHz": {"HSE06": -0.28, "DD-PBE0": -0.22, "r²SCAN": -0.58, "PBEsol": -0.73}, "axial_b_MHz": {"HSE06": 0.02, "DD-PBE0": 0.02, "r²SCAN": 0.03, "PBEsol": 0.04}, "principal_values_in_HSE06_MHz": [-0.31, -0.29, -0.24]}, {"nucleus": "¹⁷O", "count": 1, "role": "the one with the most spin in HSE06", "place_Å": "3.93 -1.40 1.73", "neighbours": "4 Al at 1.88 to 2.23 Å and 1 O at 2.08 Å", "spin_on_each_atom": {"HSE06": 0.523, "DD-PBE0": 0.55, "r²SCAN": 0.457, "PBEsol": 0.398}, "spin_in_its_sphere_in_HSE06": {"s": 0.011, "p": 0.448}, "isotropic_a_MHz": {"HSE06": -59.3, "DD-PBE0": -66.2, "r²SCAN": -77.3, "PBEsol": -33.7}, "core's_part_of_a_in_HSE06_MHz": 72.8, "axial_b_MHz": {"HSE06": -86.3, "DD-PBE0": -90.8, "r²SCAN": -75.8, "PBEsol": -64.0}, "principal_values_in_HSE06_MHz": [-232, 27.1, 26.9], "axis_of_b_in_HSE06": "0.74 -0.55 -0.39", "quadrupole_coupling_eQVzz/h_MHz": {"HSE06": -8.51, "DD-PBE0": -9.14, "r²SCAN": -6.97, "PBEsol": -5.53}, "η_in_HSE06": 0.37}, {"nucleus": "¹⁷O", "count": 1, "place_Å": "2.23 -0.21 1.91", "from_the_nearest_atom_with_the_most_spin_Å": 2.08, "neighbours": "3 Al at 1.87 to 1.94 Å, 1 O at 2.08 Å and 1 La at 2.21 Å", "spin_on_each_atom": {"HSE06": 0.366, "DD-PBE0": 0.365, "r²SCAN": 0.346, "PBEsol": 0.316}, "spin_in_its_sphere_in_HSE06": {"s": 0.012, "p": 0.322}, "isotropic_a_MHz": {"HSE06": -76.9, "DD-PBE0": -83.4, "r²SCAN": -84.3, "PBEsol": -50.5}, "core's_part_of_a_in_HSE06_MHz": 52.7, "axial_b_MHz": {"HSE06": -63.1, "DD-PBE0": -63.3, "r²SCAN": -59.7, "PBEsol": -52.7}, "principal_values_in_HSE06_MHz": [-203, -14.1, -13.6], "axis_of_b_in_HSE06": "0.94 -0.35 0.02", "quadrupole_coupling_eQVzz/h_MHz": {"HSE06": -5.52, "DD-PBE0": -5.61, "r²SCAN": -4.88, "PBEsol": -4.01}, "η_in_HSE06": 0.32}, {"nucleus": "²⁷Al", "count": 1, "place_Å": "2.36 -1.42 3.32", "from_the_nearest_atom_with_the_most_spin_Å": 2.23, "neighbours": "6 O at 1.77 to 2.23 Å", "spin_on_each_atom": {"HSE06": -0.006, "DD-PBE0": -0.007, "r²SCAN": -0.004, "PBEsol": -0.002}, "spin_in_its_sphere_in_HSE06": {"s": -0.002, "p": -0.004, "d": -0.001}, "isotropic_a_MHz": {"HSE06": -19.9, "DD-PBE0": -22.2, "r²SCAN": -15.4, "PBEsol": -11.9}, "axial_b_MHz": {"HSE06": 0.35, "DD-PBE0": 0.38, "r²SCAN": 0.35, "PBEsol": 0.0}, "principal_values_in_HSE06_MHz": [-20.6, -20.0, -19.2], "quadrupole_coupling_eQVzz/h_MHz": {"HSE06": -8.24, "DD-PBE0": -8.28, "r²SCAN": -8.06, "PBEsol": -8.14}, "η_in_HSE06": 0.77}, {"nucleus": "²⁷Al", "count": 1, "place_Å": "2.44 -1.44 0.43", "from_the_nearest_atom_with_the_most_spin_Å": 1.97, "neighbours": "6 O at 1.78 to 2.03 Å", "spin_on_each_atom": {"HSE06": -0.007, "DD-PBE0": -0.008, "r²SCAN": -0.006, "PBEsol": -0.005}, "spin_in_its_sphere_in_HSE06": {"s": -0.002, "p": -0.003, "d": -0.002}, "isotropic_a_MHz": {"HSE06": -13.6, "DD-PBE0": -14.5, "r²SCAN": -11.9, "PBEsol": -11.2}, "axial_b_MHz": {"HSE06": 0.65, "DD-PBE0": 0.62, "r²SCAN": 0.62, "PBEsol": 0.64}, "principal_values_in_HSE06_MHz": [-14.6, -13.8, -12.3], "axis_of_b_in_HSE06": "0.48 0.35 0.81", "quadrupole_coupling_eQVzz/h_MHz": {"HSE06": 5.34, "DD-PBE0": 5.39, "r²SCAN": 5.15, "PBEsol": 5.22}, "η_in_HSE06": 0.83}, {"nucleus": "¹⁷O", "count": 1, "place_Å": "6.36 -2.64 1.84", "from_the_nearest_atom_with_the_most_spin_Å": 2.73, "neighbours": "4 Al at 1.83 to 1.97 Å", "spin_on_each_atom": {"HSE06": 0.026, "DD-PBE0": 0.023, "r²SCAN": 0.032, "PBEsol": 0.035}, "spin_in_its_sphere_in_HSE06": {"s": 0.001, "p": 0.023}, "isotropic_a_MHz": {"HSE06": -4.17, "DD-PBE0": -4.58, "r²SCAN": -5.42, "PBEsol": -2.54}, "core's_part_of_a_in_HSE06_MHz": 3.83, "axial_b_MHz": {"HSE06": -4.84, "DD-PBE0": -4.48, "r²SCAN": -5.72, "PBEsol": -5.84}, "principal_values_in_HSE06_MHz": [-13.8, 0.69, 0.66], "axis_of_b_in_HSE06": "0.92 -0.33 0.22", "quadrupole_coupling_eQVzz/h_MHz": {"HSE06": 2.17, "DD-PBE0": 2.2, "r²SCAN": 1.97, "PBEsol": 1.9}, "η_in_HSE06": 0.65}, {"nucleus": "¹⁷O", "count": 1, "place_Å": "5.46 -1.25 -0.34", "from_the_nearest_atom_with_the_most_spin_Å": 2.58, "neighbours": "4 Al at 1.85 to 1.97 Å", "spin_on_each_atom": {"HSE06": 0.025, "DD-PBE0": 0.021, "r²SCAN": 0.034, "PBEsol": 0.039}, "spin_in_its_sphere_in_HSE06": {"s": 0.001, "p": 0.023}, "isotropic_a_MHz": {"HSE06": -3.46, "DD-PBE0": -3.69, "r²SCAN": -4.96, "PBEsol": -2.27}, "core's_part_of_a_in_HSE06_MHz": 3.75, "axial_b_MHz": {"HSE06": -4.78, "DD-PBE0": -4.27, "r²SCAN": -6.16, "PBEsol": -6.6}, "principal_values_in_HSE06_MHz": [-13.0, 1.34, 1.31], "axis_of_b_in_HSE06": "-0.63 -0.12 0.76", "quadrupole_coupling_eQVzz/h_MHz": {"HSE06": 2.14, "DD-PBE0": 2.19, "r²SCAN": 1.93, "PBEsol": 1.86}, "η_in_HSE06": 0.54}], "agreement_between_methods": {"about": "Each is against HSE06. The overlap is 1 − Σ|s − s′|/Σ(|s| + |s′|) over all atoms, and is 1 where their spins are the same. The counts and the mean are over the shells above that have a principal value of 5 MHz or more in HSE06, and the mean is of the changes' sizes, in the principal value whose axis lies nearest to that of HSE06's largest.", "DD-PBE0": {"overlap_of_the_atoms'_spins": 0.97, "shells_with_the_same_sign_of_a": "7 of 7", "same_strongest_shell": true, "mean_change_in_the_largest_principal_value_percent": 5}, "r²SCAN": {"overlap_of_the_atoms'_spins": 0.91, "shells_with_the_same_sign_of_a": "7 of 7", "same_strongest_shell": true, "mean_change_in_the_largest_principal_value_percent": 15}, "PBEsol": {"overlap_of_the_atoms'_spins": 0.83, "shells_with_the_same_sign_of_a": "6 of 7", "same_strongest_shell": true, "mean_change_in_the_largest_principal_value_percent": 21}}, "host_crystal": {"space_group": "R-3c", "primitive_cell_Å": ["-4.7596 0.0000 0.0000", "2.3798 -4.1219 0.0000", "-2.3798 1.3740 4.3321"], "supercell_matrix": [[-2, -3, -1], [0, 2, -1], [3, 0, -1]], "nearest_image_Å": 12.7}, "run_times": ["a rough start in PBEsol or PBEsol+U, an HSE06 relaxation, and the couplings in HSE06 and then in the three other methods, in VASP (190 atoms): 4,686 s on 16 vCPUs (Intel Xeon)."]}